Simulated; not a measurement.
{"formula": "La2Au2Al3", "space_group": "C2/m", "property": "orbital make-up of the electronic states", "method": {"name": "r²SCAN, with Löwdin's projections of the states", "program": "our DFT code", "known_error": "In our tests on 61 crystals, our DFT code and VASP agreed within 0.05 eV on a centre and 1 point on a share nine times in ten, but another choice of orbitals often changes a share by 10 to 60% of itself, and typically moves a centre by 0.1 eV, or by 0.3 for an early metal's d and 0.7 for a metal's p."}, "notes": ["Our DFT code projects the states on free atoms' orbitals, made orthogonal by Löwdin's method, and our own script averages over energy, so counts and shares are approximate.", "A shell's centre is the mean energy of the middle 80% of its filled states, over all its element's atoms, and its marks are the means around their 10% and 90% points. Its count includes its share of the bonds, so a formally empty shell has one too.", "Energies are from the Fermi level, and states are counted down to −12 eV, or −17 for La 5d and Al 3p. A shell may have gaps between its marks, so its centre is a mean and needn't be a level. Weight in a distant band can pull a mark far out, and the centre too.", "Densities of states are of both spins, and are converged to about 5%, except beside narrow peaks and in dips. Those at the Fermi level are averaged over about 0.1 eV, so beside a steep edge they take in its tail.", "The rest of the states lies in shells that aren't named, such as most elements' outer s, or in no orbital, as between the atoms. Most metals' empty p shells aren't projected on, so their neighbours' counts and shares take in part of that weight.", "The d shell of La is wide enough to take in part of the neighbours' states, so its weight in the filled states and at the Fermi level can be too high.", "The f shell of La is empty in the free atom, so its count is mixed in from other states, and its weight in the filled states and at the Fermi level depends much on the projection.", "These states are calculated without spin–orbit coupling, which would split Au 5d."], "structure": {"cell": {"a": 10.97, "b": 4.503, "c": 6.926, "beta": 114.82}, "sites": [["La", "4i", 0.3474, 0, 0.2136], ["Au", "4i", 0.3528, 0, 0.7416], ["Al", "2a", 0, 0, 0], ["Al", "4i", 0.1016, 0, 0.427]], "relaxed_in": "r²SCAN", "starting_structure": "a calculated one from the Alexandria database"}, "values": {"filled_shells": {"La 5d": {"electrons_per_atom": 2.3, "centre_eV": -2.15, "lower_mark_eV": -6.1, "upper_mark_eV": -0.3}, "La 4f": {"electrons_per_atom": 0.2, "centre_eV": -1.77, "lower_mark_eV": -5.3, "upper_mark_eV": -0.2}, "Au 5d": {"electrons_per_atom": 9.5, "centre_eV": -5.2, "lower_mark_eV": -6.0, "upper_mark_eV": -4.1}, "Al 3p": {"electrons_per_atom": 2.2, "centre_eV": -2.78, "lower_mark_eV": -6.5, "upper_mark_eV": -0.4}}, "states_at_the_fermi_level_per_eV_per_atom": 0.57, "mean_states_per_eV_per_atom_in_ranges_from_the_fermi_level": {"−1.5 to 0 eV": 0.62, "−0.3 to 0 eV": 0.63, "0 to 0.3 eV": 0.55, "0 to 1.5 eV": 0.5}, "shares_at_the_fermi_level_percent": {"La 5d": 42, "Al 3p": 35, "La 4f": 5, "Au 5d": 5, "the rest": 14}, "states_at_the_fermi_level_per_eV_per_atom_of_its_element": {"La 5d": 0.85, "La 4f": 0.097, "Au 5d": 0.096, "Al 3p": 0.46}}, "ground_state": {"method": "r²SCAN", "program": "our DFT code", "energy_above_hull_meV_per_atom": 95, "magnetic_order": "none"}, "notes_on_the_results": {"notes": ["Within 1.5 eV of the Fermi level the density of states, per eV and atom and averaged over about 0.1 eV, is highest (0.81) at −1.10 eV. It stays above half of that from −1.43 to +1.23 eV. Within 1.5 eV of the Fermi level it is lowest (0.35) at +1.35 eV."]}, "run_times": {"this_property": ["Our DFT code, r²SCAN single point with density of states (7 atoms, 486 k-points, 2,816-point k-mesh for the density of states): 24 s on 16 vCPUs (Intel Xeon)."]}}